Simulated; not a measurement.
{"formula": "BaIr2BP", "space_group": "I4mm", "property": "optical response and colour of a metal", "method": {"name": "r²SCAN", "program": "dft", "known_error": "In our tests on 21 metals, its reflectance near 633 nm missed the measured one by 4 percentage points in the median, but by 19 to 28 in copper, TiN and AuAl₂, and in an earlier test by 38 in VN."}, "notes": ["The spectrum is that of independent particles, without local fields or spin–orbit coupling. The free electrons' damping isn't calculated, but taken as 0.1 eV. The transitions between bands are smeared by 0.1 eV, and their lifetimes, which would smooth peaks and dips, are left out.", "A reflectance is a flat surface's at normal incidence, and the colour is that of its mirror reflection in daylight. They and ε are means over polarisations. The film is free-standing and has that mean ε, and the sunlight is AM1.5G. The sphere is far smaller than the wavelength, and a value for a range is a mean over photon energy. The dip is the lowest clear local minimum from 390 to 750 nm, and its place is only rough.", "The lowest plasmon is taken as the first energy at which ε₁ rises through zero with an ε₂ under 2, or under 5 if that zero is sharp. The strongest peak of energy loss can lie far higher. Over 8 eV ε₁ often grazes zero, so the plasmon can be many eV wide, and another zero could have counted. Its energy hasn't been tested against measurement."], "structure": {"cell": {"a": 3.941, "c": 12.062}, "sites": [["Ba", "2a", 0, 0, 0], ["Ir", "4b", 0, 0.5, 0.2475], ["B", "2a", 0, 0, 0.6781], ["P", "2a", 0, 0, 0.3515]], "relaxed_in": "r²SCAN", "starting_structure": "a calculated one from the Open Quantum Materials Database"}, "values": {"unscreened_plasma_energy_of_free_electrons_eV": 2.75, "least_unscreened_plasma_energy_over_polarisations_eV": 2.66, "polarisation_of_plasmon_and_onset": "none, as they are those of the mean ε", "lowest_plasmon_eV": 16.58, "interband_onset_eV": null, "reflectance_percent": {"450 nm": 35, "550 nm": 36, "633 nm": 41, "650 nm": 42}, "permittivity_at_633_nm": {"ε1": 3.3, "ε2": 13}, "dip_in_reflectance": {"wavelength_nm": 490, "reflectance_percent": 33}, "interband_ε2": {"0.5 eV": 7.5, "0.75 eV": 14, "1 eV": 15, "1.25 eV": 19, "1.5 eV": 22, "2 eV": 12, "3 eV": 10, "5 eV": 8.0}, "colour_CIELAB": {"L*": 67, "a*": 4, "b*": 3, "C*": 5}, "sunlight_absorbed_by_an_opaque_piece_percent": 57, "daylight_through_a_10_nm_film_percent": 40, "width_of_hyperbolic_range_eV": 0.0, "absorption_of_a_small_sphere_in_water_um2_per_um3": {"400 to 700 nm": 15, "700 to 1350 nm": 5.9}, "mean_interband_ε2_from_800_to_2500_nm": 16}, "ground_state": {"method": "r²SCAN", "program": "dft", "energy_above_hull_meV_per_atom": 0, "magnetic_order": "none"}, "notes_on_the_results": {"notes": ["The free electrons' plasma energy is 2.75 eV (2.7 across c and 2.9 along c). The mean ε₁ first rises through zero at 0.49 eV, but with an ε₂ of 13 that is too damped to count as a plasmon. The lowest zero that is sharp, or has little loss, is the plasmon at 16.58 eV.", "Up to 8 eV, the mean ε₂ of the transitions between bands has local peaks of 24 at 1.4 eV and 12 at 3.3 eV. It is already over 1 at 0.3 eV, the lowest energy that is looked at, so no onset is given. A clear window, in which it stays under 1 just above the plasmon, is looked for only where the plasmon lies under 5 eV.", "At 633 nm, by axis, ε is 3.8 + 16i across c and 2.4 + 6.1i along c. Depending on the polarisation, it reflects 47% across c and 28% along c, a contrast of 18 points by the unrounded values.", "The absorption of a small sphere of it in water has no strong, clear peak between 0.5 and 5 eV, but rises to 47 μm² per μm³ by 5 eV. The sphere's plasmon needs ε₁ near −3.5 and a small ε₂.", "From 6.65 eV to 7.39 eV, ε₁ is negative for one polarisation and positive for another, and that is the widest of several such stretches. But to count as hyperbolic it has to be larger in size than ε₂ in both, and no such range is 0.05 eV wide. Within that stretch it comes nearest at 7.24 eV, where ε is −0.32 + 5.0i across c and 3.5 + 8.1i along c."]}, "run_times": {"this_property": ["r²SCAN single point with independent-particle optics (5 atoms, 800 k-points, 43 empty bands, k·p interpolation between the k-points): 6.4 min on 4 vCPUs (AMD EPYC)."]}}